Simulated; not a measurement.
{"formula": "CrMn2Co", "space_group": "P4/mmm", "property": "orbital make-up of the electronic states", "method": {"name": "r²SCAN, with Löwdin's projections of the states", "program": "our DFT code", "known_error": "In our tests on 61 crystals, our DFT code and VASP agreed within 0.05 eV on a centre and 1 point on a share nine times in ten, but another choice of orbitals often changes a share by 10 to 60% of itself, and typically moves a centre by 0.1 eV, or by 0.3 for an early metal's d and 0.7 for a metal's p."}, "notes": ["Our DFT code projects the states on free atoms' orbitals, made orthogonal by Löwdin's method, and our own script averages over energy, so counts and shares are approximate.", "A shell's centre is the mean energy of the middle 80% of its filled states, over all its element's atoms, and its marks are the means around their 10% and 90% points. Its count includes its share of the bonds, so a formally empty shell has one too.", "Energies are from the Fermi level, and states are counted down to −12 eV, or −17 for Cr 3d. A shell may have gaps between its marks, so its centre is a mean and needn't be a level. Weight in a distant band can pull a mark far out, and the centre too.", "Densities of states are of both spins, and are converged to about 5%, except beside narrow peaks and in dips. Those at the Fermi level are averaged over about 0.1 eV, so beside a steep edge they take in its tail.", "The rest of the states lies in shells that aren't named, such as most elements' outer s, or in no orbital, as between the atoms. Most metals' empty p shells aren't projected on, so their neighbours' counts and shares take in part of that weight.", "The remaining notes are on the crystal's structure and ground state.", "r²SCAN puts the magnetic metals Cr, Fe and Co too low in energy beside many of their compounds, so one that has been made can seem unstable, most of all where that element is among its competing phases.", "r²SCAN can give a metal moments that are too large, or that the real one lacks, and can choose the wrong order.", "r²SCAN's large moments on Mn made several metals' volumes over 5% too large in our tests."], "caution": "The crystal's structure or ground state is in some doubt; see the notes after the results.", "structure": {"cell": {"a": 2.955, "c": 5.765}, "sites": [["Cr", "1a", 0, 0, 0], ["Mn", "2h", 0.5, 0.5, 0.2608], ["Co", "1b", 0, 0, 0.5]], "relaxed_in": "r²SCAN", "starting_structure": "a calculated one from the Alexandria database"}, "values": {"filled_shells": {"Cr 3d": {"electrons_per_atom": 5.1, "centre_eV": -2.5, "lower_mark_eV": -4.0, "upper_mark_eV": -1.0}, "Mn 3d": {"electrons_per_atom": 5.7, "centre_eV": -2.5, "lower_mark_eV": -4.2, "upper_mark_eV": -0.9}, "Co 3d": {"electrons_per_atom": 7.9, "centre_eV": -1.85, "lower_mark_eV": -3.9, "upper_mark_eV": -0.7}}, "states_at_the_fermi_level_per_eV_per_atom": 0.23, "mean_states_per_eV_per_atom_in_ranges_from_the_fermi_level": {"−1.5 to 0 eV": 1.42, "−0.3 to 0 eV": 0.47, "0 to 0.3 eV": 0.16, "0 to 1.5 eV": 0.58}, "shares_at_the_fermi_level_percent": {"Mn 3d": 30, "Cr 3d": 30, "Co 3d": 10, "the rest": 29}, "states_at_the_fermi_level_per_eV_per_atom_of_its_element": {"Cr 3d": 0.28, "Mn 3d": 0.14, "Co 3d": 0.094}}, "ground_state": {"method": "r²SCAN", "program": "our DFT code", "energy_above_hull_meV_per_atom": 12, "magnetic_order": "ferrimagnetic"}, "notes_on_the_results": {"notes": ["Within 1.5 eV of the Fermi level the density of states, per eV and atom and averaged over about 0.1 eV, is highest (2.52) at −1.10 eV. It stays above half of that from −1.58 to −0.68 eV, which reaches beyond those 1.5 eV. Within 1.5 eV of the Fermi level it is lowest (0.14) at +0.10 eV.", "The remaining notes are on the crystal's structure and ground state.", "Another structure of this formula, one from the Materials Project in space group Fm-3m, lies 9 meV per atom below the crystal."]}, "run_times": {"this_property": ["Our DFT code, r²SCAN single point with density of states (4 atoms, 864 k-points, 5,808-point k-mesh for the density of states, spin-polarised): 71 s on 4 vCPUs (Intel Xeon)."]}}